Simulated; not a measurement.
{"formula": "La2RhAu", "space_group": "R-3m", "property": "Mössbauer parameters", "of": {"nucleus": "197Au"}, "method": {"name": "r²SCAN", "program": "dft", "known_error": "Those of linear gold(I) were 11 to 38% too small, and those of square-planar gold(III) up to 1.9 mm/s off, most of all where the measured one is near zero."}, "notes": ["Spin–orbit coupling is left out, which can move the gradients at and beside Au. In our tests it moved some heavy elements' by next to nothing, and Bi's in Bi₂Se₃ by over half.", "The line was fitted to shifts from −1.47 to +2.45 mm/s, so one outside that range may be further off."], "values": {"sites": {"Au": {"isomer_shift_mm_per_s": null, "quadrupole_splitting_mm_per_s": 0.09, "Vzz_1e21_V_per_m2": 0.89, "asymmetry": 0, "Vzz_axis": "along c"}}}, "structure": {"cell": {"a": 4.204, "c": 21.697}, "sites": [["La", "6c", 0, 0, 0.2599], ["Rh", "3a", 0, 0, 0], ["Au", "3b", 0, 0, 0.5]], "relaxed_in": "r²SCAN", "starting_structure": "a calculated one from the Alexandria database"}, "ground_state": {"method": "r²SCAN", "program": "dft", "energy_above_hull_meV_per_atom": 40, "magnetic_order": "none"}, "notes_on_the_results": {"notes": ["The parameters are for atoms at rest. Velocities are for the γ ray of 77.3 keV. The splitting has the sign of eQVzz, for the ground level's tabulated quadrupole moment Q of +547 mb (Stone, IAEA, INDC(NDS)-0833, 2021).", "At Au the isomer shift comes out as +8.99 mm/s.", "At Au, a coarser mesh of k-points changes the quadrupole splitting by 0.01 mm/s.", "By Löwdin's projections in the DFT code, Au's d orbitals hold 9.64 electrons, and dxy + dx²−y² − (dxz + dyz)/2 − dz² is +0.03, with z along the axis of Vzz. These counts move charge from anions to cations, so they compare only between sites with like neighbours, and to about 0.03 electron. A positive imbalance makes Vzz more positive, but uneven p orbitals, which aren't counted, often outweigh it.", "The isomer shift is against a source in Pt, from the density at the nucleus by a straight line that is fitted to the measured shifts of 12 sites. It misses those by nearly a fifth of their range, so the shift isn't given as a value.", "The remaining notes are on the crystal's structure and ground state.", "Another structure of this formula, one from Alexandria in space group P2_1/m, lies 36 meV per atom below the crystal."]}, "run_times": {"this_property": ["r²SCAN single point with electric field gradients (4 atoms, 10,584 k-points): 90 s on 4 vCPUs (Intel Xeon).", "r²SCAN single point with electric field gradients on a coarser k-mesh as a check (4 atoms, 4,000 k-points): 42 s on 4 vCPUs (Intel Xeon).", "r²SCAN single point (4 atoms, 2,048 k-points): 55 s on 4 vCPUs (Intel Xeon).", "Together these used 12 vCPU-minutes."]}}